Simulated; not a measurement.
{"formula": "C8H14CuO12", "space_group": "P2_1", "property": "magnetic ordering temperature, exchange couplings and magnons", "method": {"name": "r²SCAN+rVV10 fit to collinear orders' energies, with a classical Monte Carlo", "program": "The DFT code and UppASD 6.0.2", "known_error": "Our tests had too few crystals with such spins to give its error."}, "notes": ["These values belong to the calculated collinear order, which may well not be the real one, and another order would have others.", "The couplings are from the energies of collinear orders, with the relaxed crystal held. 15 runs were made, in cells of up to 140 atoms. The k-meshes have 8 to 16 points.", "The remaining notes are on the crystal's structure and ground state.", "r²SCAN binds monovalent Cu in oxides too weakly against divalent Cu and the metal, by about 0.1 eV for each Cu atom in our test against measurement. So it makes Cu₂O unstable against CuO and Cu, though the real one is stable.", "Without a U, the gap in r²SCAN+rVV10 of a compound with moments on an open d shell can be several times too narrow.", "r²SCAN+rVV10 can choose the wrong magnetic order, or give one to a crystal that really has none."], "caution": "Some of these results are doubtful; see the notes after them.", "structure": {"cell": {"a": 7.529, "b": 10.064, "c": 7.907, "beta": 93.15}, "sites": [["Cu", "2a", 0.2267, 0.0008, 0.2409], ["H", "2a", -0.0078, 0.1595, 0.6437], ["H", "2a", 0.0591, 0.5469, 0.1938], ["H", "2a", 0.059, 0.7408, -0.0113], ["H", "2a", 0.0934, 0.402, 0.8745], ["H", "2a", 0.0763, 0.8695, 0.5654], ["H", "2a", 0.1403, 0.6028, 0.6469], ["H", "2a", 0.2085, 0.4888, 0.5316], ["H", "2a", 0.3101, 0.4993, 0.0237], ["H", "2a", 0.3844, 0.3973, 0.897], ["H", "2a", 0.3864, 0.2685, 0.1713], ["H", "2a", 0.4359, 0.1432, 0.777], ["H", "2a", 0.4415, 0.4412, 0.3882], ["H", "2a", 0.4444, 0.5917, 0.661], ["H", "2a", 0.492, 0.3204, 0.5451], ["C", "2a", 0.0054, 0.1413, 0.7797], ["C", "2a", 0.0863, 0.7516, 0.1257], ["C", "2a", 0.1825, 0.2554, 0.3428], ["C", "2a", 0.1974, 0.1292, 0.8402], ["C", "2a", 0.2879, 0.7451, 0.1549], ["C", "2a", 0.3187, 0.8428, 0.6467], ["C", "2a", 0.3777, 0.2455, 0.3061], ["C", "2a", 0.4938, 0.3406, 0.4098], ["O", "2a", 0.0282, 0.8794, 0.1795], ["O", "2a", 0.0894, 0.1505, 0.3174], ["O", "2a", 0.1206, 0.3631, 0.3904], ["O", "2a", 0.2009, 0.8747, 0.5224], ["O", "2a", 0.2446, 0.1037, 0.9868], ["O", "2a", 0.2469, 0.5611, 0.6072], ["O", "2a", 0.2821, 0.4164, 0.9626], ["O", "2a", 0.2791, 0.8196, 0.7907], ["O", "2a", 0.3112, 0.1506, 0.7224], ["O", "2a", 0.364, 0.6353, 0.148], ["O", "2a", 0.3717, 0.853, 0.1854], ["O", "2a", 0.4237, 0.1092, 0.3356]], "relaxed_in": "r²SCAN+rVV10", "starting_structure": "a measured one from the Crystallography Open Database"}, "values": {"curie_temperature_K": null}, "ground_state": {"method": "r²SCAN+rVV10", "program": "dft", "energy_above_hull_meV_per_atom": 110, "magnetic_order": "ferromagnetic", "kind_of_order_is_decided_in_this_method": false}, "notes_on_the_results": {"notes": ["The fit is too poor for any of the figures below to be given as a value. Such a misfit comes from couplings of more than two spins, from orbitals that are filled differently in different orders, or from longer couplings than could be fitted.", "They are fitted to E = −Σ J e·e over pairs of unit vectors, so a positive J favours parallel spins. There are 6 couplings, out to 7.9 Å, which take in those of longer bonds. Of the couplings, 4 are too small to tell from none, and taken as none. The fit misses the energies by 0.00 meV per spin, where those energies span 0.02 meV per spin. The spins are Cu 1.0 μB, by the orders' net moments.", "No coupling reaches 0.01 meV, so its spins are as good as free, and there are no values.", "The remaining notes are on the crystal's structure and ground state.", "Its volume ends 6% smaller than in the measured structure from which it began. The calculation leaves out thermal and zero-point expansion.", "The magnetic order is undecided, since the lowest states are too close to rank with confidence. The spins lie 7.1 Å or more apart and hardly couple, so they would be paramagnetic at all but the lowest temperatures."]}, "run_times": {"this_property": ["r²SCAN+rVV10 single point, 15 runs (spin-polarised): from 17 s (140 atoms, 8 k-points) to 53 s (140 atoms, 12 k-points) on 16 vCPUs (AMD EPYC), summing to 8.5 min."]}}